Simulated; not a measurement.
{"formula": "Ag3TaBr2Cl6", "space_group": "C2/m", "property": "spin–orbit splittings at the band edges", "method": {"name": "r²SCAN with spin–orbit coupling", "program": "dft", "known_error": "In our tests on 11 semiconductors with no atom heavier than tellurium, r²SCAN's split-off energies were typically 5% under the measured ones (in Carrier and Wei, arXiv:cond-mat/0403409), while its gaps are usually too narrow, and its spin splittings have had only one test against measurement (Sakano et al., arXiv:1205.3005)."}, "notes": ["The bands, and so the gap, were made self-consistent with spin–orbit coupling, with no atom moved.", "The crystal has an inversion, which with time reversal keeps every level twofold, so no band's spins are split.", "Coordinates of k are in the reciprocal axes of the conventional cell.", "The remaining notes are on the crystal's structure and ground state.", "r²SCAN+rVV10 puts Cu's and Ag's filled d levels too high, so such a compound's gap is typically 1 to 2 eV too narrow, and can close."], "values": {"r²SCAN_gap_without_the_coupling_eV": 1.41, "r²SCAN_gap_with_the_coupling_eV": 1.36, "valence_top_at": "zone-boundary point k = (0.5, 0.5, 0)", "conduction_bottom_at": "zone-boundary point k = (0.5, 0.5, −0.5)", "valence_spin_splitting_meV": 0, "valence_spin_splitting_coefficient_α_eV_Å": 0, "conduction_spin_splitting_meV": 0, "conduction_spin_splitting_coefficient_α_eV_Å": 0}, "structure": {"cell": {"a": 14.534, "b": 7.274, "c": 5.807, "beta": 96.16}, "sites": [["Ag", "2a", 0, 0, 0], ["Ag", "4f", 0.25, 0.25, 0.5], ["Ta", "2d", 0, 0.5, 0.5], ["Br", "4i", 0.1783, 0, 0.2141], ["Cl", "4i", 0.3816, 0, 0.7463], ["Cl", "8j", 0.0791, 0.2683, 0.7289]], "relaxed_in": "r²SCAN+rVV10", "starting_structure": "a calculated one from the Alexandria database"}, "ground_state": {"method": "r²SCAN+rVV10", "program": "dft", "energy_above_hull_meV_per_atom": 36, "magnetic_order": "none"}, "notes_on_the_results": {"notes": ["Without the coupling, neither edge is a threefold level that lies clear of the other bands, so no split-off energy is given."]}, "run_times": {"this_property": ["r²SCAN single point, 2 runs (12 atoms): 13 s (32 k-points) and 22 s (120 k-points) on 4 vCPUs (Intel Xeon).", "r²SCAN single point with band energies, 2 runs (12 atoms, 32 k-points): 7 s (bands at 56 k-points) and 10 s (bands at 79 k-points) on 16 vCPUs (Intel Xeon).", "r²SCAN+SOC single point with band energies (12 atoms, 32 k-points, with a search for the band edges over many further k-points): 19 s on 16 vCPUs (Intel Xeon).", "Together these used 12 vCPU-minutes."]}}